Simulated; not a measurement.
{"formula": "Rb2NbF6", "space_group": "P-3m1", "property": "Bader charges", "method": {"name": "r²SCAN, with Bader's analysis of the density", "program": "our DFT code", "known_error": "In our tests on over 100 crystals, our DFT code's and VASP's mean charges of an element differed by 0.01 e in the median, and by about 0.3 e at most, in perchlorates, where our DFT code's match a calculation with all the electrons."}, "notes": ["A Bader charge is not an oxidation state: in a salt it's usually smaller, and in an alloy it also counts how the atoms share the space.", "Our own script averages the atoms' charges, and gives any maximum of the density on a bond between two like atoms of a non-metal or metalloid to those atoms.", "The remaining notes are on the crystal's structure and ground state.", "r²SCAN can choose the wrong magnetic order, or give one to a crystal that really has none."], "caution": "The crystal's structure or ground state is in some doubt; see the notes after the results.", "structure": {"cell": {"a": 6.148, "c": 4.616}, "sites": [["Rb", "2d", "1/3", "2/3", 0.297], ["Nb", "1a", 0, 0, 0], ["F", "6i", 0.1605, 0.8395, 0.7807]], "relaxed_in": "r²SCAN", "starting_structure": "a measured one from the Crystallography Open Database"}, "values": {"mean_charges_e": {"Rb": 0.92, "Nb": 2.7, "F": -0.76}, "mean_basin_volumes_Å3": {"Rb": 24.4, "Nb": 10.7, "F": 15.3}}, "ground_state": {"method": "r²SCAN", "program": "our DFT code", "energy_above_hull_meV_per_atom": 0, "magnetic_order": "antiferromagnetic"}, "notes_on_the_results": {"notes": ["The remaining notes are on the crystal's structure and ground state.", "Learned potentials relaxed some other structures of this formula and put them higher, and DFT didn't calculate them, so one may still be lower.", "Without a U, the gap in r²SCAN of a compound with moments on an open d shell can be several times too narrow."]}, "run_times": {"this_property": ["Our DFT code, r²SCAN single point with Bader charges (18 atoms, 144 k-points, spin-polarised): 13 s on 16 vCPUs (AMD EPYC)."]}}